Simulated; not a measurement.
{"property": "XPS core-level shifts at a defect", "host": "α-Al₂O₃", "formula": "Al2O3", "space_group": "R-3c", "defect": "Zn on a site of Al next to a vacancy of O", "symbol": "Zn_Al–v_O(-1)", "charge": -1, "series": ["Core-level shifts of Zn in α-Al₂O₃", "Core-level shifts of the host's atoms around a guest on a site of Al next to a vacancy of O in α-Al₂O₃"], "method": "Every value is calculated by DFT, and not measured, in the plane-wave PAW program VASP 6.6.1. The cell has 190 sites, on a lattice from r²SCAN in our DFT code, with one mean-value k-point, a cutoff of 410 eV, a finer grid for the density than usual and the PAW files Al_GW, O and Zn. The start is the lowest state of this charge in an earlier search of many sites, shapes and spins, in r²SCAN and HSE06. Its relaxation is in the meta-GGA r²SCAN, as a closed shell. That state's bonds, charges and core levels are used to choose at most three atoms, within 5.5 Å of the defect. On that structure, r²SCAN, the screened hybrid HSE06 and the GGA PBEsol give each one's binding energy as the difference of two total energies (ΔSCF), without and with a whole core hole. Its electron leaves the cell, the valence electrons relax, and the atoms and the other core electrons are held. The hole has no spin, and there is no spin–orbit coupling. Such an energy holds a constant of the PAW file, so only its shift is given, from a reference in the same supercell. Our own code aligns each cell with the perfect one by its far atoms' core levels, and takes out the potential of a charged defect's images, as Kumagai and Oba's point charges (Phys. Rev. B 89, 195205) in the crystal's calculated static permittivity. Bader charges are from critic2, with the smooth valence density summed in the whole density's basins, so they can differ from all-electron ones. The warm-ups start from neutral atoms' density, which in a charged cell draws a harmless warning from VASP's mixer (BRMIX).", "definitions": "A positive shift is to a higher binding energy. It's that between two peaks of one sample, with one Fermi level, in the limit of few defects. A defect that moves the Fermi level also moves all the peaks together, which isn't counted. A charged defect's own potential is counted, with no screening by free carriers or by a nearby defect of the other sign. The initial-state part is from the Kohn–Sham core level in the ground state, and the screening part is the rest, which is negative where the electrons screen the hole better than at the reference. The final state is the one that an SCF with a closed shell reached, and there are no satellites, widths or intensities. Few atoms lie beside a dilute defect, so a shift doesn't show that its peak could be seen. A small v is a vacancy.", "lab_check": "This method missed its lab check, whose mark was a mean miss of 25%. On 36 shifts of a host's atom with one or two known bonds changed, r²SCAN's mean miss was 0.63 eV, or 56% of the measured shifts' mean size (59% in HSE06 and 52% in PBEsol). Of the 34 that were measured at 0.3 eV or more, it gave 33 the right sign and 1 almost no shift, but it gave the smaller shift of Si–H in silicon the wrong sign. All are lines of O, C, Si, Ge or As, so no metal's line was checked, and none was measured at a lone defect in a bulk crystal. They are of the same bond at a surface, at an interface or in a film, where its strain, screening and charge differ. Our shift was too large in 13 of the 14 where our defect was charged (mostly O–H), and too small in 15 of the 22 where it was neutral. On 6 shifts between two forms of a guest, mostly in heavily doped or implanted samples, r²SCAN's mean miss was 2.55 eV (89%), with every sign right. Most of that miss is from two shifts in SiO₂ between forms of opposite charge, which it made about 2.5 times too large.", "known_error": "In our tests in r²SCAN, a cell about twice as large moved 35 shifts at 16 charged defects by a mean 0.02 eV (1.5% of their mean size) and at most 0.08, and 12 shifts at 6 neutral ones by a mean 0.04 eV (6%) and at most 0.15, at a deep defect in silicon. A cutoff of 600 eV with harder PAW files for the light elements moved 20 shifts by a mean 0.01 eV (0.7%). Like atoms' core levels in the perfect cells differ by up to 0.04 eV, and mostly by under 0.01, so a shift of under 0.1 eV means little. Searching 61 defects again, with three times the random moves, found a lower state at 7 of their 183 stable charges (4%).", "notes": ["In our tests on a few gas molecules, the frozen core of this PAW file for Al put two Al 2p shifts a mean 0.15 eV (12%) off all-electron ΔSCF's in PySCF."], "lines": [{"line": "Zn 2p", "atom": "Zn1", "which": "the defect's own Zn", "neighbours_in_r²SCAN": "4 O at 2.03 to 2.35 Å and 2 Al at 2.58 to 2.61 Å", "Bader_charge_in_r²SCAN_e": 0.09, "against": "the line of Zn_Al(-1) in the same crystal", "shift_eV": {"r²SCAN": 0.34, "HSE06": 0.28, "PBEsol": 0.29}, "agreement_between_methods": "The three methods agree on the sign. They span 0.06 eV, or 20% of their mean size.", "parts_in_r²SCAN_eV": {"initial_state": 1.18, "screening": -0.84}, "alignment_and_images_included_in_r²SCAN_eV": -0.03, "reference_sites_in_r²SCAN": [{"neighbours": "6 O at 1.94 to 2.19 Å", "Bader_charge_e": 1.35}]}, {"line": "O 1s", "atom": "O6", "which": "the O whose bonds the defect changes most, or one of several such, which is on or near a site of its own, 2.1 Å from the nearest part of the defect", "neighbours_in_r²SCAN": "3 Al at 1.81 to 1.91 Å and 1 Zn at 2.06 Å", "Bader_charge_in_r²SCAN_e": -1.61, "against": "the line of O in the perfect crystal", "shift_eV": {"r²SCAN": -1.02, "HSE06": -1.0, "PBEsol": -0.98}, "agreement_between_methods": "The three methods agree on the sign. They span 0.04 eV, or 4% of their mean size.", "parts_in_r²SCAN_eV": {"initial_state": -0.81, "screening": -0.21}, "alignment_and_images_included_in_r²SCAN_eV": -0.4, "reference_sites_in_r²SCAN": [{"neighbours": "4 Al at 1.86 to 1.97 Å", "Bader_charge_e": -1.68}]}, {"line": "Al 2p", "atom": "Al5", "which": "the Al whose bonds the defect changes most, or one of several such, which is on or near a site of its own, 2.0 Å from the nearest part of the defect", "neighbours_in_r²SCAN": "5 O at 1.80 to 2.00 Å", "Bader_charge_in_r²SCAN_e": 2.48, "against": "the line of Al in the perfect crystal", "shift_eV": {"r²SCAN": -0.64, "HSE06": -0.59, "PBEsol": -0.59}, "agreement_between_methods": "The three methods agree on the sign. They span 0.05 eV, or 8% of their mean size.", "parts_in_r²SCAN_eV": {"initial_state": -0.37, "screening": -0.27}, "alignment_and_images_included_in_r²SCAN_eV": -0.4, "reference_sites_in_r²SCAN": [{"neighbours": "6 O at 1.86 to 1.97 Å", "Bader_charge_e": 2.52}]}], "structure_in_r²SCAN": {"shape": "One Zn lies 0.71 Å from a 6-fold site of Al, with 4 O at 2.03 to 2.35 Å and 2 Al at 2.58 to 2.61 Å. A 4-fold site of O is empty, 1.22 Å from the Zn.", "largest_force_eV_per_Å": 0.03, "triplet_above_the_closed_shell_at_this_structure_and_k_point_eV": 4.32, "nearest_and_most_shifted_atoms": {"columns": "atom, x, y and z (Å from the defect's middle), Bader charge (e), and initial-state shift (eV; Al 2p, O 1s and Zn 2p) from its own site in the perfect crystal, or for one of the defect's own atoms from its reference", "rows": ["Zn1 0.340 -0.477 0.163 +0.09 +1.18", "Al2 0.585 1.845 -1.012 +2.41 -0.27", "Al3 -1.808 0.479 -1.484 +2.47 -0.21", "O4 2.318 -0.751 -0.204 -1.60 -0.79", "Al5 -1.827 0.449 1.223 +2.48 -0.37", "O6 -0.185 -2.434 -0.200 -1.61 -0.81", "O7 1.339 0.426 2.061 -1.64 -1.06", "O8 -0.959 -0.873 2.081 -1.64 -0.99", "O9 -2.507 1.721 -0.157 -1.71 -0.08", "O10 -2.529 -0.785 -0.163 -1.70 -0.16", "O11 -0.876 1.845 -2.328 -1.71 -0.14", "O12 -1.071 1.961 1.995 -1.69 -0.25", "O13 -1.067 -1.000 -2.330 -1.69 -0.21", "O14 1.330 0.591 -2.354 -1.69 -0.27", "O15 1.342 -2.214 2.103 -1.65 -1.46", "O16 -0.146 3.331 -0.164 -1.69 -0.21", "Al17 0.587 -0.901 3.179 +2.53 -0.87", "Al18 0.587 -3.523 1.164 +2.52 -0.65", "Al19 2.956 -2.269 2.854 +2.52 -0.66"]}, "references": {"Zn_Al(-1)": "One Zn lies on a 6-fold site of Al, with 6 O at 1.94 to 2.19 Å."}, "primitive_cell_Å": ["-4.7596 0.0000 0.0000", "2.3798 -4.1219 0.0000", "-2.3798 1.3740 4.3321"], "supercell_matrix": [[-2, -3, -1], [0, 2, -1], [3, 0, -1]], "nearest_image_Å": 12.7}, "run_times": ["r²SCAN relaxation in VASP, with core levels and a triplet's single point, 2 runs (189 to 190 atoms): 609 to 865 s each on 16 vCPUs (AMD EPYC, Intel Xeon).", "r²SCAN relaxation of the perfect cell in VASP, with core levels (190 atoms): 185 s on 16 vCPUs (Intel Xeon).", "r²SCAN single point in VASP, and its Bader charges in critic2, 3 runs (189 to 190 atoms): 348 to 470 s each on 16 vCPUs (AMD EPYC, Intel Xeon).", "r²SCAN single points without a core hole and with each, in VASP, from a semilocal warm-up, 4 runs (189 to 190 atoms): 408 to 1,241 s each on 16 vCPUs (AMD EPYC, Intel Xeon).", "HSE06 single point without a core hole, in VASP, from a semilocal warm-up, 3 runs (189 to 190 atoms): 898 to 1,109 s each on 16 vCPUs (AMD EPYC).", "HSE06 single point with a core hole, in VASP, from a semilocal warm-up, 6 runs (189 to 190 atoms): 964 to 1,224 s each on 16 vCPUs (AMD EPYC, Intel Xeon).", "PBEsol single points without a core hole and with each, in VASP, from a semilocal warm-up, 4 runs (189 to 190 atoms): 172 to 579 s each on 16 vCPUs (AMD EPYC).", "PBEsol single point without a core hole, in VASP, from a semilocal warm-up (190 atoms): 137 s on 16 vCPUs (AMD EPYC)."]}